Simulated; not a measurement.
{"formula": "CaAl2SiO4(OH)4", "space_group": "I4_1/a", "property": "lattice thermal conductivity", "of": {"temperature_K": 300}, "method": {"name": "the phonons' Boltzmann equation with three-phonon, four-phonon and isotope scattering, and wave-like tunnelling between branches, on forces from r²SCAN", "program": "The DFT code, and phono3py 4.13, with our own scripts for the force constants, the four-phonon rates and the isotopes' scattering", "known_error": "In our test of r²SCAN near 300 K on 44 crystals that are bonded in three dimensions, it lay typically 13% above single crystals' measured values and 50% above polycrystals', and one in ten was off by a factor of 2. None of those was a metal or a magnet, or held hydrogen. Our first tests had four-phonon rates from the quartic constants alone. With this record's method, on r²SCAN's or r²SCAN+rVV10's forces from the DFT code, 68 crystals' conductivities near 300 K lay a median of 12% above their measured values, and missed them by a factor of 1.3 on average. Most of those have no molecular ion."}, "notes": ["The conductivity is a mean over directions, for the perfect lattice as it is at 0 K, whether or not that survives to this temperature.", "The force constants were fitted to the forces in 46 randomly displaced supercells, with Born charges found by perturbation theory with r²SCAN.", "The strongest bonds set the cubic forces' share, which says little of a loosely held atom.", "The carriers' medians are weighted by the heat that each mode carries, and that of the free path needn't be the product of the other two. These medians follow whichever modes still carry the heat, so more scattering can raise them.", "Branches are counted from the lowest at each wavevector.", "The phonons' mesh has 294 wavevectors, and a listed mode's share of the heat is that of all its equivalent wavevectors together. The modes nearest Γ also stand for the longer waves that the mesh misses, so their shares, and those of the lowest frequencies, depend on the mesh.", "Tunnelling between branches is in the conductivity, and is left out of the shares of the heat and of the medians.", "Hydrogen's zero-point motion is large, and its effect on the force constants is left out. In our test, r²SCAN gave LiH 1.5 times its measured conductivity, and NaH 3 times a pressed pellet's.", "An element's sites are numbered in the order in which the structure lists them.", "Wavevectors q are in the reciprocal axes of the conventional cell.", "The remaining notes are on the crystal's structure and ground state.", "The gap in r²SCAN is typically 20 to 30% too narrow, by our tests."], "structure": {"origin_choice": 2, "cell": {"a": 4.941, "c": 23.204}, "sites": [["Ca", "4a", 0, 0.25, 0.125], ["Al", "8e", 0, 0.25, 0.2846], ["H", "16f", 0.1175, 0.0635, 0.4665], ["Si", "4b", 0, 0.25, 0.625], ["O", "16f", 0.1312, 0.4951, 0.6634], ["O", "16f", 0.1704, 0.061, 0.22]], "relaxed_in": "r²SCAN", "starting_structure": "a measured one from the Crystallography Open Database"}, "values": {"conductivity_W_per_m_K": null, "conductivity_by_axis_W_per_m_K": {"a": null, "b": null, "c": 5.1}, "isotopically_pure_conductivity_W_per_m_K": null, "conductivity_in_100_nm_grains_W_per_m_K": 5.5, "conductivity_by_axis_within_one_100_nm_grain_W_per_m_K": {"a": null, "b": null, "c": 3.5}, "frequency_below_which_heat_is_carried_in_100_nm_grains_cm-1": {"50%": 115, "90%": 343}, "percent_of_heat_by_the_lowest_three_branches_in_100_nm_grains": 50, "lattice_thermal_diffusivity_mm2_per_s": null, "isochoric_heat_capacity_MJ_per_m3_K": 2.72, "heat_carriers": null, "frequency_below_which_heat_is_carried_cm-1": {"50%": 92, "90%": 288}, "percent_of_heat_by_frequency_cm-1": {"0 to 50": 17, "50 to 100": 39, "100 to 150": 18, "150 to 200": 10, "200 to 250": 4, "250 to 300": 3, "300 to 350": 3, "350 to 400": 3, "over 400": 4}, "percent_of_heat_by_branch": {"1": 20, "2": 23, "3": 20, "4": 5, "5": 5, "6": 3, "7 to 96": 23}, "modes_that_carry_the_most_heat": [{"branch": 3, "at": "q = (1/7, 0, 0)", "equivalent_wavevectors": 4, "frequency_cm-1": 72, "speed_km_per_s": 6.7, "lifetime_ps": 18, "percent_of_heat": 5.2}, {"branch": 3, "at": "q = (1/7, 0, 1/3)", "equivalent_wavevectors": 8, "frequency_cm-1": 83, "speed_km_per_s": 7.1, "lifetime_ps": 9.3, "percent_of_heat": 4.8}, {"branch": 2, "at": "q = (1/7, 0, 1/3)", "equivalent_wavevectors": 8, "frequency_cm-1": 51, "speed_km_per_s": 4.5, "lifetime_ps": 20, "percent_of_heat": 4.2}, {"branch": 1, "at": "q = (1/7, 0, 1/3)", "equivalent_wavevectors": 8, "frequency_cm-1": 47, "speed_km_per_s": 4.3, "lifetime_ps": 19, "percent_of_heat": 3.7}, {"branch": 2, "at": "q = (1/7, 1/7, 1/3)", "equivalent_wavevectors": 8, "frequency_cm-1": 67, "speed_km_per_s": 4.3, "lifetime_ps": 22, "percent_of_heat": 3.6}, {"branch": 2, "at": "q = (1/7, 0, 0)", "equivalent_wavevectors": 4, "frequency_cm-1": 48, "speed_km_per_s": 5.1, "lifetime_ps": 21, "percent_of_heat": 3.6}, {"branch": 1, "at": "q = (1/7, 0, 0)", "equivalent_wavevectors": 4, "frequency_cm-1": 45, "speed_km_per_s": 4.5, "lifetime_ps": 27, "percent_of_heat": 3.4}, {"branch": 3, "at": "q = (0, 0, 1/3)", "equivalent_wavevectors": 2, "frequency_cm-1": 39, "speed_km_per_s": 8.2, "lifetime_ps": 36, "percent_of_heat": 2.8}], "heat_capacity_weighted_anharmonic_linewidth_percent_of_frequency": 1.7, "cubic_forces_at_classical_thermal_displacements_percent_of_harmonic": 15, "four_phonon_percent_of_heat_carrying_phonons_scattering": null, "tunnelling_percent_of_conductivity": null}, "ground_state": {"method": "r²SCAN", "program": "dft", "energy_above_hull_meV_per_atom": 4, "magnetic_order": "none"}, "notes_on_the_results": {"notes": ["The isotopes' scattering is by Tamura's formula, with each atom's density of modes from our own sum over 10,416 wavevectors, in place of phono3py's widths.", "The four-phonon rates are our own sum of the golden rule. Beside the quartic constants, their amplitude has the cubic ones in second order, which cancel much of the quartic term where stiff bonds swing.", "Resonances, which the three-phonon rates already count, are subtracted from the four-phonon ones, and a rate that then falls below zero is set to zero.", "The values along a and b aren't settled, since in the relaxation-time approximation they change by 14% between a coarser mesh of phonons and this one.", "The bulk crystal's mean conductivity isn't settled, since in the relaxation-time approximation it changes by 12% between a coarser mesh of phonons and this one. That goes for the figures that rest on it too, and the value in grains and the shares of the heat are only rough.", "The conductivity along c may not be converged, since the mesh of phonons has no more wavevectors along c than the coarser one that checks it.", "The conductivity would be 3% higher without four-phonon scattering, and 1% higher in the relaxation-time approximation.", "Our own correction for the longest sound waves, which phono3py's mesh samples poorly, gives 13% of the conductivity.", "The grains' walls are taken to scatter every phonon. The conductivity in grains includes 0.74 W/(m K) of tunnelling, which was calculated again with the walls' scattering added to the modes' widths. The values by axis within one grain include tunnelling.", "Tunnelling isn't calculated again for the mean values without four-phonon scattering and with one isotope of each element, but is held at 0.74 W/(m K).", "By the fitted force constants, the lowest optical mode at Γ is 90 cm⁻¹, moving the atoms mostly perpendicular to c, with 62% of its kinetic energy on O (56% on O1), 14% on Si, 12% on Ca and 10% on Al; and the lowest mode of the waves that double the cell, at the zone-boundary point q = (0, 0, 1), is 52 cm⁻¹, moving the atoms mostly perpendicular to c, with 51% of its kinetic energy on O (35% on O1 and 16% on O2), 18% on Ca, 17% on Al and 12% on Si. A mode can be low because its atoms are heavy, so these shares needn't show which atom is held most loosely.", "A separate calculation of its harmonic spectrum, by frozen waves, found no imaginary mode at its own wavevectors."]}, "run_times": {"this_property": ["Drawing of randomly displaced supercells: 2 s on 4 vCPUs (AMD EPYC).", "r²SCAN single point, 50 runs: from 6 s (96 atoms, 4 k-points) to 24 s (160 atoms, 2×2×2 k-mesh) on 16 vCPUs (AMD EPYC), summing to 9.0 min.", "r²SCAN DFPT permittivity and Born charges with their ground state (32 atoms, 49 k-points, further k-points of its own for the field's response): 10 s on 16 vCPUs (AMD EPYC).", "phono3py and our own script, phonon Boltzmann transport with three-phonon scattering and randomly sampled four-phonon processes, after a fit of force constants to given forces (32 atoms, 294 three-phonon q-points): 35 min on 16 vCPUs (AMD EPYC).", "Together these used 12 vCPU-hours."]}}